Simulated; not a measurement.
{"formula": "SiO2", "space_group": "C2/c", "property": "Bader charges", "method": {"name": "r²SCAN, with Bader's analysis of the density", "program": "our DFT code", "known_error": "In our tests on over 100 crystals, our DFT code's and VASP's mean charges of an element differed by 0.01 e in the median, and by about 0.3 e at most, in perchlorates, where our DFT code's match a calculation with all the electrons."}, "notes": ["A Bader charge is not an oxidation state: in a salt it's usually smaller, and in an alloy it also counts how the atoms share the space.", "Our own script averages the atoms' charges, and gives any maximum of the density on a bond between two like atoms of a non-metal or metalloid to those atoms.", "The remaining notes are on the crystal's structure and ground state.", "The gap in r²SCAN is typically 20 to 30% too narrow, by our tests."], "caution": "The crystal's structure or ground state is in some doubt; see the notes after the results.", "structure": {"cell": {"a": 13.871, "b": 4.958, "c": 17.311, "beta": 106.3}, "sites": [["Si", "8f", 0.0203, 0.086, 0.0922], ["Si", "8f", 0.0572, 0.4323, 0.8391], ["Si", "8f", 0.2407, 0.2089, 0.1956], ["O", "4a", 0, 0, 0], ["O", "4e", 0, 0.4567, 0.25], ["O", "8f", 0.0005, 0.1658, 0.6446], ["O", "8f", 0.0537, 0.3337, 0.4031], ["O", "8f", 0.1351, 0.1811, 0.1277], ["O", "8f", 0.1724, 0.3631, 0.846], ["O", "8f", 0.2456, 0.0155, 0.2717]], "relaxed_in": "r²SCAN", "starting_structure": "a calculated one from the Materials Project"}, "values": {"mean_charges_e": {"Si": 3.37, "O": -1.68}, "mean_basin_volumes_Å3": {"Si": 2.7, "O": 18.5}}, "ground_state": {"method": "r²SCAN", "program": "our DFT code", "energy_above_hull_meV_per_atom": 12, "magnetic_order": "none"}, "notes_on_the_results": {"notes": ["The basins leave out 17% of the cell, where the density is under 0.001 electrons per bohr³.", "The remaining notes are on the crystal's structure and ground state.", "The crystal's relaxation began in space group P2_1/c with 72 atoms in the primitive cell, and ended within 0.03 Å of the higher symmetry of space group C2/c.", "The crystal lies 12 meV per atom above another structure of this formula, a measured one (COD 9005017) in space group P3_221."]}, "run_times": {"this_property": ["Our DFT code, r²SCAN single point with Bader charges (36 atoms, 80 k-points): 23 s on 16 vCPUs (AMD EPYC)."]}}